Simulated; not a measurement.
{"formula": "La2SiO5", "space_group": "P2_1/c", "property": "effective masses", "method": {"name": "r²SCAN without spin–orbit coupling or phonons, as the bare bands' conductivity masses, averaged over each edge's carriers at 300 K", "program": "The DFT code and BoltzTraP2 26.3.1", "known_error": "We have no test on bands as narrow as its holes', whose masses depend strongly on the functional, and whose real carriers often hop as small polarons, while in our tests the electrons' masses of 12 semiconductors were 8% off HSE06's."}, "notes": ["A carrier's mass is the harmonic mean over directions.", "The distance to the next band is the least at one k-point, among the states within 0.1 eV of the edge.", "A density-of-states mass gives the effective density of states at 300 K, and can lie under the conductivity mass where a band isn't parabolic.", "Values are capped at 50 mₑ. A heavier mass is only rough, and the interpolation's noise can make it far too light.", "Coordinates of k are in the reciprocal axes of the conventional cell.", "The remaining notes are on the crystal's structure and ground state.", "A crystal with this formula and space group has been made, but this one began from another, predicted structure, and needn't have the same arrangement of atoms.", "The gap in r²SCAN is typically 20 to 30% too narrow, by our tests."], "structure": {"cell": {"a": 4.28, "b": 10.501, "c": 10.494, "beta": 90.72}, "sites": [["La", "4e", 0.2398, 0.0626, 0.139], ["La", "4e", 0.2447, 0.7081, 0.0787], ["Si", "4e", 0.3325, 0.1359, 0.7004], ["O", "4e", 0.2322, 0.2476, 0.2987], ["O", "4e", 0.2336, 0.5137, 0.2216], ["O", "4e", 0.2471, 0.5973, 0.4821], ["O", "4e", 0.2617, 0.1863, 0.5557], ["O", "4e", 0.2928, 0.6339, 0.7675]], "relaxed_in": "r²SCAN", "starting_structure": "a calculated one from the Alexandria database"}, "values": {"electron_mass_mₑ": 2.0, "electron_masses_by_direction_mₑ": {"at 2° from c": 1.4, "along b": 2.0, "at 2° from the normal to the bc plane": 3.4}, "electron_density_of_states_mass_mₑ": 1.8, "effective_density_of_conduction_states_at_300_K_per_cm3": 5.9e+19, "conduction_bottom_at": "Γ", "distance_to_the_next_conduction_band_eV": 0.01, "hole_mass_mₑ": 7.4, "hole_masses_by_direction_mₑ": {"along a": 2.7, "along b": "over 50", "along c": "over 50"}, "hole_density_of_states_mass_mₑ": 12, "effective_density_of_valence_states_at_300_K_per_cm3": 1.1e+21, "valence_top_at": "zone-boundary point k = (0.5, 0, 0)", "distance_to_the_next_valence_band_eV": 0.0}, "ground_state": {"method": "r²SCAN", "program": "dft", "energy_above_hull_meV_per_atom": 66, "magnetic_order": "none"}, "notes_on_the_results": {"notes": ["Holes, whose edge lies at the zone-boundary point k = (0.5, 0, 0): 2.67 mₑ along a, 66 along b and 73 along c, with a harmonic mean of 7.44. Their density-of-states mass, with all bands and valleys, is 12.3 mₑ. At the edge's own wavevector, the next band lies 0.03 eV lower. Among the states within 0.1 eV of the edge, that vertical distance falls to zero.", "The remaining notes are on the crystal's structure and ground state.", "The crystal lies 66 meV per atom above another structure of this formula, one from the Materials Project in space group P2_1/c too but with its atoms arranged differently."]}, "run_times": {"this_property": ["r²SCAN single point with band energies, 5 runs (32 atoms, 24 k-points): from 16 s (bands at 38 k-points) to 60 s (bands at 320 k-points) on 16 vCPUs (AMD EPYC), summing to 3.6 min.", "BoltzTraP2, band interpolation and Boltzmann transport (32 atoms, 18 bands, 519 irreducible k-points): 5 s on 4 vCPUs (AMD EPYC).", "Together these used 58 vCPU-minutes."]}}